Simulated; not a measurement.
{"formula": "C8H22MnSi2", "space_group": "P-1", "property": "Bader charges", "method": {"name": "r²SCAN+rVV10, with Bader's analysis of the density", "program": "our DFT code", "known_error": "In our tests on over 100 crystals, our DFT code's and VASP's mean charges of an element differed by 0.01 e in the median, and by about 0.3 e at most, in perchlorates, where our DFT code's match a calculation with all the electrons."}, "notes": ["Sites are numbered by element in the order of the structure's list, and are given only where an element's atoms differ by 0.05 e or more.", "A Bader charge is not an oxidation state: in a salt it's usually smaller, and in an alloy it also counts how the atoms share the space.", "Our own script averages the atoms' charges, and gives any maximum of the density on a bond between two like atoms of a non-metal or metalloid to those atoms.", "The remaining notes are on the crystal's structure and ground state.", "Without a U, the gap in r²SCAN+rVV10 of a compound with moments on an open d shell can be several times too narrow.", "r²SCAN+rVV10 can choose the wrong magnetic order, or give one to a crystal that really has none."], "structure": {"cell": {"a": 5.555, "b": 10.14, "c": 10.914, "alpha": 106.69, "beta": 101.99, "gamma": 91.19}, "sites": [["Mn", "2i", 0.2487, 0.4788, 0.4992], ["Si", "2i", 0.0421, 0.2132, 0.2344], ["Si", "2i", 0.4356, 0.3197, 0.724], ["C", "2i", 0.0622, 0.6595, 0.6272], ["C", "2i", 0.1911, 0.2965, 0.1327], ["C", "2i", 0.2324, 0.1555, 0.6365], ["C", "2i", 0.231, 0.9032, 0.8784], ["C", "2i", 0.268, 0.101, 0.2984], ["C", "2i", 0.262, 0.442, 0.8302], ["C", "2i", 0.297, 0.7214, 0.1607], ["C", "2i", 0.4508, 0.6048, 0.3946], ["H", "2i", 0.0674, 0.1691, 0.5683], ["H", "2i", 0.0838, 0.3753, 0.1027], ["H", "2i", 0.0833, 0.4574, 0.7745], ["H", "2i", 0.1278, 0.7295, 0.578], ["H", "2i", 0.1712, 0.1156, 0.709], ["H", "2i", 0.1796, 0.97, 0.9655], ["H", "2i", 0.2314, 0.6292, 0.6834], ["H", "2i", 0.1944, 0.05, 0.36], ["H", "2i", 0.2096, 0.2178, 0.0433], ["H", "2i", 0.2277, 0.3992, 0.9068], ["H", "2i", 0.1925, 0.6262, 0.0946], ["H", "2i", 0.1698, 0.7843, 0.2116], ["H", "2i", 0.3069, 0.9694, 0.8299], ["H", "2i", 0.3326, 0.076, 0.5818], ["H", "2i", 0.3077, 0.0205, 0.2159], ["H", "2i", 0.286, 0.54, 0.3272], ["H", "2i", 0.3803, 0.8447, 0.9119], ["H", "2i", 0.3758, 0.344, 0.1855], ["H", "2i", 0.3647, 0.543, 0.879], ["H", "2i", 0.3799, 0.6956, 0.4552], ["H", "2i", 0.3624, 0.7771, 0.1], ["H", "2i", 0.4434, 0.1587, 0.3552]], "relaxed_in": "r²SCAN+rVV10", "starting_structure": "a measured one from the Crystallography Open Database"}, "values": {"mean_charges_e": {"Mn": 1.19, "Si": 2.92, "C": -0.9, "H": 0.01}, "charges_of_unlike_sites_e": {"C1": -1.27, "C2": -0.78, "C3": -0.77, "C4": -0.77, "C5": -0.78, "C6": -0.78, "C7": -0.77, "C8": -1.28, "H1": 0.01, "H2": 0.02, "H3": 0.01, "H4": -0.01, "H5": 0.01, "H6": 0.01, "H7": -0.03, "H8": 0.02, "H9": 0.01, "H10": 0.02, "H11": 0.01, "H12": 0.02, "H13": 0.01, "H14": 0.02, "H15": 0.02, "H16": -0.03, "H17": 0.01, "H18": 0.0, "H19": 0.01, "H20": 0.0, "H21": 0.01, "H22": 0.01}, "mean_basin_volumes_Å3": {"Mn": 13.5, "Si": 4.5, "C": 14.1, "H": 6.8}}, "ground_state": {"method": "r²SCAN+rVV10", "program": "our DFT code", "energy_above_hull_meV_per_atom": 85, "magnetic_order": "antiferromagnetic"}, "notes_on_the_results": {"notes": ["The remaining notes are on the crystal's structure and ground state.", "Its volume ends 8% smaller than in the measured structure from which it began. The calculation leaves out thermal and zero-point expansion."]}, "run_times": {"this_property": ["Our DFT code, r²SCAN+rVV10 single point with Bader charges (66 atoms, 72 k-points, spin-polarised): 2.0 min on 16 vCPUs (AMD EPYC)."]}}